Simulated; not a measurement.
{"formula": "VFe2Ni", "space_group": "P4/mmm", "property": "relaxed structure and formation energy", "method": {"name": "r²SCAN", "program": "dft", "known_error": "On magnetic metals in our tests, it missed measured formation enthalpies by 0.08 eV per atom and volumes by 2% on average. Its competing phases and elements may have used any of our builds. Put on one zero, their energies agreed within 0.13 meV per atom in nine of ten, but about one magnetic run in fifty ended in another state."}, "notes": ["A learned potential took the relaxation's first steps, and DFT finished it. No distortion of lower symmetry was looked for, except any that an order of spins or orbitals brings, so the crystal may be unstable against one.", "The hull is built from a list of measured and predicted phases of these elements, in the same method. Most of those were relaxed by a learned potential and then loosely by DFT, which in a few left the potential's cell as it was.", "In our tests the cohesive energies of 22 transition metals missed by 0.4 eV per atom on average, and a compound carries its elements' errors in proportion.", "The states at the Fermi level are averaged over about 0.1 eV.", "The formation energy is relative to bcc V, ferromagnetic bcc Fe and ferromagnetic fcc Ni.", "r²SCAN puts the magnetic metals Cr, Fe and Co too low in energy beside many of their compounds, so one that has been made can seem unstable, most of all where that element is among its competing phases. In our tests, the formation energies of CoSb, Co₂P, Zr₂Co, HfCo₂, FeGe, FeSi and Cr₃Si lay about 0.1 to 0.2 eV per atom above measured ones, but those of Pt's alloys with Cr or Fe (CrPt₃, FePt, FePt₃ and Fe₃Pt) lay about as far below.", "r²SCAN can give a metal moments that are too large, or that the real one lacks, and can choose the wrong order."], "caution": "Some of these results are doubtful; see the notes after them.", "structure": {"cell": {"a": 3.603, "c": 3.58}, "sites": [["V", "1a", 0, 0, 0], ["Fe", "2e", 0, 0.5, 0.5], ["Ni", "1c", 0.5, 0.5, 0]], "relaxed_in": "r²SCAN", "before_relaxation": {"source": "a calculated one from the Alexandria database", "space_group": "P4/mmm", "cell": {"a": 3.598, "c": 3.551}, "sites": [["V", "1a", 0, 0, 0], ["Fe", "2e", 0, 0.5, 0.5], ["Ni", "1c", 0.5, 0.5, 0]]}}, "values": {"formation_energy_eV_per_atom": -0.096, "energy_above_hull_meV_per_atom": 55, "cohesive_energy_eV_per_atom": 4.76, "band_gap_eV": 0.0, "states_at_fermi_level_per_eV_per_atom": 0.51, "unenhanced_sommerfeld_coefficient_mJ_per_K2_per_mol_of_atoms": 1.2, "density_g_per_cm3": 7.91, "volume_Å3_per_atom": 11.62, "magnetic_order": "ferrimagnetic", "kind_of_order_is_decided_in_this_method": true, "net_moment_μB_per_formula_unit": 2.82, "dimensions_of_bonding": 3, "is_polar": false, "nearest_neighbours_Å": {"Fe–Ni": 2.54, "V–Fe": 2.54}, "neighbours": {"V": "8 Fe at 2.54 Å and 4 Ni at 2.55 Å [cuboctahedron]", "Fe": "4 V at 2.54 Å, 4 Ni at 2.54 Å and 4 Fe at 2.55 Å [cuboctahedron]", "Ni": "8 Fe at 2.54 Å and 4 V at 2.55 Å [cuboctahedron]"}, "shortest_distances_of_other_pairs_Å": {"V–V": 3.58, "Ni–Ni": 3.58}, "lowest_mixture_of_other_formulas": [{"formula": "VFe3", "space_group": "Immm", "share_of_atoms": 0.667, "formation_energy_eV_per_atom": -0.115, "structure_is_from": "our own calculations"}, {"formula": "VNi3", "space_group": "I4/mmm", "share_of_atoms": 0.333, "formation_energy_eV_per_atom": -0.223, "structure_is_from": "the Materials Project"}], "energy_above_that_mixture_meV_per_atom": 55}, "notes_on_the_results": {"notes": ["Learned potentials relaxed some other structures of this formula and put them higher, and DFT didn't calculate them, so one may still be lower. The nearest is in space group R-3m, and is estimated to lie about 50 meV per atom higher.", "The relaxed crystal is itself among the listed phases, one from Alexandria."]}, "run_times": {"relaxation_and_ground_state": ["The learned potential PET-OMat, first guess at the structure, which DFT may not use (4 atoms): 7 s on 4 vCPUs (AMD EPYC).", "r²SCAN single point (4 atoms, 200 k-points, spin-polarised): 12 s on 4 vCPUs (AMD EPYC).", "r²SCAN relaxation (4 atoms, 864 k-points, spin-polarised, 7 steps): 20 s on 4 vCPUs (AMD EPYC).", "r²SCAN relaxation, 2 runs (spin-polarised): 15 s (8 atoms, 432 k-points, 8 steps) and 18 s (4 atoms, 4,212 k-points, 5 steps) on 16 vCPUs (AMD EPYC).", "r²SCAN single point, 11 runs (light settings): from 6 s (4 atoms, 896 k-points) to 35 s (8 atoms, 448 k-points, spin-polarised) on 4 vCPUs (AMD EPYC), summing to 2.7 min.", "r²SCAN single point, 2 runs (8 atoms, spin-polarised): 11 s (8×8×8 k-mesh, light settings) and 19 s (10×10×10 k-mesh) on 16 vCPUs (AMD EPYC).", "r²SCAN single point with band energies (4 atoms, 4,212 k-points, bands at 398 k-points, spin-polarised): 14 s on 16 vCPUs (AMD EPYC).", "Together these used 34 vCPU-minutes."]}}